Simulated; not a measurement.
{"formula": "ZnSnP2", "space_group": "I-42d", "property": "the electronic permittivity and Born charges in a chosen functional, on the same structure", "method": {"name": "the electrons' response, starting from the crystal as relaxed in r²SCAN", "program": "our DFT code", "settings": {"functional": "pbesol"}, "run_in": "PBEsol", "as_run": ["Our DFT code calculated the response to a field by perturbation theory in PBEsol, on the structure from r²SCAN."], "by_quantity": ["birefringence: PBEsol, on the structure from r²SCAN, of the electrons alone, at long wavelengths; in size", "electronic permittivity: PBEsol, on the structure from r²SCAN", "refractive index: PBEsol, on the structure from r²SCAN, of the electrons alone, at long wavelengths"], "in_general": "Perturbation theory in the chosen functional, with no U, gives the electrons' response to a uniform field, with local fields and exchange and correlation. The structure and magnetic order stay the ground state's, so a difference between functionals is the electrons' alone. Against about 20 crystals' measurements, the mean permittivity in PBEsol was typically 10% high, in r²SCAN 4% high and in HSE06 2% off, more at narrow gaps. Our DFT code, or in a repeat VASP, gives the permittivity and the Born charges, and our own scripts impose the crystal's symmetry and the charges' sum rule, and take square roots for the indices."}, "notes": ["Our DFT code calculated the response to a field by perturbation theory in PBEsol, on the structure from r²SCAN."], "values": {"electronic_permittivity_in_PBEsol": 12.56, "refractive_index_in_PBEsol": 3.544, "birefringence_in_PBEsol": 0.004}, "structure": {"cell": {"a": 5.651, "c": 11.324}, "sites": [["Zn", "4a", 0, 0, 0], ["Sn", "4b", 0, 0, 0.5], ["P", "8d", 0.2283, 0.25, 0.125]], "relaxed_in": "r²SCAN", "starting_structure": "a calculated one from the Materials Project"}, "notes_on_the_results": {"notes": ["Electronic permittivity ε∞, with the ions held: 12.55 in the plane of a and b and 12.58 along c, with a mean of 12.56. Well below the gap and above the vibrations, the mean gives a refractive index of 3.544, and the birefringence is 0.004, with the higher index for a field along c.", "Born charges in e, as means over directions: Zn +1.71, Sn +2.53, P −2.12."]}, "run_times": {"this_calculation": ["Our DFT code, PBEsol single point (8 atoms, 147 k-points): 4 s on 4 vCPUs (AMD EPYC).", "Our DFT code, PBEsol DFPT permittivity and Born charges with their ground state (8 atoms, 147 k-points, 256-point k-mesh for the field's response in a reduced basis): 1.7 min on 4 vCPUs (AMD EPYC).", "Our DFT code, PBEsol DFPT permittivity and Born charges with their ground state (8 atoms, 600 k-points, 4,752-point non-uniform k-mesh for the field's response in a reduced basis): 11 min on 32 vCPUs (Intel Xeon).", "Together these used 5.8 vCPU-hours."]}}